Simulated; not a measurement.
{"material": "amorphous SiO₂/largely crystalline HfO₂ with an oxide layer of Ho", "family": "dipole layers between amorphous silica and largely crystalline hafnia", "design": {"dopant": "Ho", "codopant": null, "share": 50}, "added_cations_1e14_per_cm2": {"Ho": 7.26}, "method": "Learned potentials made this structure. NEP89 quenched the two films, and PET-MAD relaxed them, and then, with every mass set to 25 u, melted the middle of the stack at 5000 K, held it at 3200 K for 4.5 ps, cooled it to 1400 K in 9 ps and then to 100 K, and relaxed it. r²SCAN in our DFT code at 500 eV (PAW, Γ point, dipole correction) then relaxed it for up to 12 steps, towards 0.12 eV/Å. Atoms tagged 0 stayed where the potentials put them, and those tagged 2 moved as one body. The undoped stacks' and crystalline oxides' values were calculated beforehand in our DFT code, with the same PAW files. A threshold shift is the vacuum step of a blank, which is the same stack with a layer of HfO₂, less this stack's. The learned potential is poor for open 4f shells, so it melted Y in place of Ho, and only the DFT relaxation tells the two apart. There Ho is trivalent, with its 4f electrons held in the core, so their levels are left out of the gap.", "check_against_measurements": "This method missed its check: for six elements, differences between mean shifts were 0.32 V off, where 0.25 was allowed and predicting no change gives 0.44. That supports a large change's direction, and not its size. The other quantities are unchecked. No measured shift was compared for Ho.", "limits": "There is no silicon channel, gate metal or fixed charge, and the layer was put at the interface by hand. The potentials have no explicit long-range electrostatics. PET-MAD's energies favour large dipoles more than r²SCAN's do, so it probably exaggerates differences between layers. The slab's free faces can set its gap. The melt's height is fixed by an assumed volume for each oxide, which the added thickness mostly repeats.", "note": "This is one small glass. Its step scatters from glass to glass by 0.6 to 1.2 V, depending on the layer, so only the mean of many is a prediction. A state's shares are as our DFT code divides it among the atoms, and another division would give other shares.", "caution": "Some of these results are doubtful; see the notes after them.", "zero_of_the_shifts": "The blank only adds HfO₂ to HfO₂, which should shift nothing, yet its vacuum step lies 0.26 ± 0.05 V from that of the stack with no layer, for an unknown cause. So the zero of these shifts is unsure by about that much, and those from the blank were mostly more negative than the measured ones.", "threshold_shift_of_all_cells_V": {"mean": -0.288, "standard_error": 0.065, "cells": 128, "mean_from_the_stack_with_no_layer": -0.023}, "r2SCAN": {"vacuum_step_hafnia_less_silica_eV": -0.896, "slab_gap_eV": 4.152, "highest_filled_state_shares": {"Si": 0.0, "O": 0.95, "Hf": 0.02, "Ho": 0.02}, "lowest_empty_state_shares": {"Si": 0.05, "O": 0.55, "Hf": 0.02, "Ho": 0.38}, "threshold_shift_V": 0.045, "largest_force_left_eV_per_angstrom": 0.078, "dopants": {"Ho": {"effective_coordination_number": 4.97, "oxygen_bond_angstrom": 2.242, "share_of_its_oxygens_on_Si": 0.59, "share_of_its_oxygens_on_Hf": 0.45}}, "Si_O_Si_bridges": 39, "oxygens_on_one_Si": 18, "O_O_bonds": 0}, "structure_from_the_learned_potentials": {"cell_angstrom": [10.5, 10.5, 29.0], "elements": "Si O Si O O O O O O Si O O O O Si Si O Si O Si O O O O Si O Si Si O O Si O O Si Si Si O O O Si O Si O O O Si Si Si Si O O O O O O O O O O O Si Si O O Si O O Si O O O O O O O Hf Hf O O Hf O O O Hf O O Hf O Hf O O Hf O Hf O O Hf Hf O O Hf O O Hf O O O O Hf Hf Hf O O O O O Hf O Hf O O O O O O O O Hf Hf O O O Hf Hf Hf O O O O O O Hf Hf O Ho Ho O Ho Ho Ho Ho O O O O O O O Ho O O O O Ho", "tags": "00010100001101010001111001111001111101100101001000011001000111011110001111212111112121212121211111221211212122221112212222211211122122121222122211111111111111111111", "positions_angstrom": [[9.522, 5.212, 6.321], [1.116, 10.161, 7.532], [8.882, 2.516, 6.314], [2.296, 8.994, 11.544], [2.77, 6.05, 5.488], [5.549, 1.352, 13.192], [8.828, 3.955, 5.537], [6.67, 3.954, 8.887], [2.35, 8.626, 5.606], [1.227, 9.735, 5.942], [6.074, 8.423, 17.88], [4.705, 4.328, 13.189], [7.623, 1.512, 6.047], [4.19, 8.376, 9.883], [9.323, 7.994, 6.261], [3.377, 4.584, 9.094], [2.025, 3.406, 5.226], [4.542, 7.228, 8.772], [2.175, 1.933, 7.277], [3.372, 9.649, 10.481], [5.89, 2.205, 10.844], [0.182, 1.245, 9.105], [9.781, 5.82, 12.251], [5.944, 7.46, 7.953], [6.15, 8.318, 6.573], [7.428, 3.559, 13.711], [2.089, 9.171, 13.218], [9.659, 7.904, 9.339], [2.714, 0.242, 9.458], [8.635, 5.38, 7.689], [1.447, 2.0, 5.82], [8.464, 1.114, 10.534], [4.457, 0.057, 11.234], [7.442, 10.158, 15.272], [3.252, 3.55, 13.269], [9.351, 5.949, 10.704], [1.71, 0.561, 5.099], [4.164, 3.163, 9.289], [6.667, 5.951, 14.008], [3.375, 7.465, 6.057], [9.518, 6.581, 5.478], [4.712, 1.525, 11.832], [7.717, 8.217, 6.153], [4.521, 5.75, 9.355], [3.365, 7.484, 7.682], [2.111, 4.739, 6.202], [5.442, 8.35, 16.367], [8.258, 4.146, 8.664], [6.875, 0.624, 7.213], [3.033, 4.495, 7.498], [9.944, 7.774, 7.767], [1.96, 7.593, 13.688], [8.961, 4.489, 10.107], [5.924, 9.937, 6.665], [8.842, 2.826, 7.912], [8.668, 10.1, 16.406], [4.935, 7.755, 5.602], [0.576, 4.932, 6.701], [10.242, 9.147, 5.572], [8.374, 7.11, 10.062], [9.235, 0.407, 9.319], [5.698, 2.703, 9.268], [5.98, 1.523, 8.206], [4.45, 9.659, 16.543], [6.011, 4.486, 14.137], [3.063, 2.78, 14.682], [0.196, 6.811, 10.096], [1.67, 0.915, 8.429], [10.326, 1.927, 5.942], [8.086, 10.448, 8.058], [2.252, 4.91, 10.166], [4.586, 7.032, 16.05], [0.051, 9.262, 18.996], [6.464, 0.901, 15.627], [1.444, 4.632, 23.897], [8.675, 10.302, 18.579], [8.449, 6.078, 22.367], [1.648, 1.01, 16.196], [8.199, 8.66, 19.61], [9.997, 7.55, 19.803], [8.528, 3.543, 19.909], [1.489, 1.081, 20.059], [6.692, 2.242, 21.891], [10.31, 2.46, 19.722], [1.437, 2.189, 23.834], [5.017, 8.747, 20.112], [3.193, 3.485, 23.473], [1.432, 6.575, 20.171], [6.694, 3.492, 23.477], [1.501, 3.706, 20.031], [4.947, 9.883, 23.893], [3.21, 2.474, 19.637], [10.191, 7.484, 21.876], [3.357, 7.472, 19.821], [8.571, 1.026, 20.206], [5.705, 3.946, 15.638], [4.866, 10.141, 18.678], [1.536, 10.452, 18.062], [6.697, 10.212, 22.08], [8.45, 9.89, 23.891], [6.724, 2.324, 19.674], [3.197, 4.956, 22.081], [6.764, 5.916, 18.211], [6.592, 7.354, 19.674], [10.194, 10.211, 22.07], [5.008, 3.458, 19.403], [3.192, 2.235, 21.885], [2.797, 3.618, 17.829], [4.947, 0.826, 22.371], [10.197, 8.738, 23.459], [1.445, 0.823, 22.358], [10.186, 2.238, 21.88], [9.904, 2.096, 15.173], [3.387, 1.028, 18.185], [8.384, 6.232, 20.224], [8.445, 2.196, 23.843], [4.947, 6.074, 22.37], [8.285, 0.031, 13.931], [3.198, 8.737, 23.463], [6.707, 7.49, 21.885], [3.201, 7.483, 21.881], [3.199, 10.208, 22.073], [4.941, 4.635, 23.901], [10.123, 6.269, 18.293], [0.716, 9.974, 13.574], [1.446, 7.442, 23.829], [4.925, 1.067, 20.252], [1.423, 5.118, 18.473], [8.515, 4.877, 18.327], [8.457, 7.446, 23.842], [6.696, 4.962, 22.088], [6.729, 0.596, 18.465], [8.445, 0.83, 22.365], [1.446, 6.069, 22.363], [0.018, 0.128, 15.301], [4.94, 2.192, 23.847], [2.887, 9.044, 18.688], [4.952, 7.442, 23.84], [8.446, 4.64, 23.898], [10.196, 4.956, 22.077], [4.929, 6.215, 20.235], [6.702, 8.74, 23.469], [10.192, 3.486, 23.469], [1.448, 9.883, 23.884], [7.79, 2.718, 15.921], [7.667, 1.566, 12.454], [6.622, 8.749, 15.286], [1.679, 6.193, 11.822], [8.669, 5.544, 14.233], [4.182, 0.877, 15.14], [1.223, 3.207, 16.005], [10.194, 1.109, 18.109], [3.131, 6.294, 18.175], [10.397, 3.703, 18.02], [0.991, 9.125, 16.446], [1.405, 5.433, 16.317], [8.66, 4.774, 16.174], [3.335, 9.91, 13.88], [2.342, 7.353, 16.02], [7.17, 3.247, 17.884], [3.386, 2.414, 12.066], [2.019, 4.55, 13.106], [9.74, 9.417, 9.811], [4.916, 4.819, 17.597]]}, "structure_after_r2SCAN": {"cell_angstrom": [10.5, 10.5, 29.0], "elements": "Si O Si O O O O O O Si O O O O Si Si O Si O Si O O O O Si O Si Si O O Si O O Si Si Si O O O Si O Si O O O Si Si Si Si O O O O O O O O O O O Si Si O O Si O O Si O O O O O O O Hf Hf O O Hf O O O Hf O O Hf O Hf O O Hf O Hf O O Hf Hf O O Hf O O Hf O O O O Hf Hf Hf O O O O O Hf O Hf O O O O O O O O Hf Hf O O O Hf Hf Hf O O O O O O Hf Hf O Ho Ho O Ho Ho Ho Ho O O O O O O O Ho O O O O Ho", "tags": "00010100001101010001111001111001111101100101001000011001000111011110001111212111112121212121211111221211212122221112212222211211122122121222122211111111111111111111", "positions_angstrom": [[9.522, 5.212, 6.321], [1.116, 10.161, 7.532], [8.882, 2.516, 6.314], [2.377, 9.012, 11.46], [2.77, 6.05, 5.488], [5.668, 1.312, 13.144], [8.828, 3.955, 5.537], [6.67, 3.954, 8.887], [2.35, 8.626, 5.606], [1.227, 9.735, 5.942], [6.502, 8.262, 17.543], [4.946, 4.296, 13.04], [7.623, 1.512, 6.047], [4.254, 8.399, 9.84], [9.323, 7.994, 6.261], [3.384, 4.564, 9.086], [2.025, 3.406, 5.226], [4.542, 7.228, 8.772], [2.175, 1.933, 7.277], [3.444, 9.673, 10.422], [5.954, 2.211, 10.815], [0.198, 1.257, 9.089], [9.993, 5.757, 12.178], [5.944, 7.46, 7.953], [6.15, 8.318, 6.573], [7.674, 3.551, 13.501], [2.256, 9.135, 13.126], [9.716, 7.916, 9.347], [2.754, 0.258, 9.418], [8.635, 5.38, 7.689], [1.447, 2.0, 5.82], [8.478, 1.178, 10.428], [4.572, 0.05, 11.136], [7.702, 10.11, 15.052], [3.49, 3.536, 13.189], [9.484, 5.918, 10.651], [1.71, 0.561, 5.099], [4.18, 3.157, 9.269], [6.904, 5.922, 13.825], [3.375, 7.465, 6.057], [9.518, 6.581, 5.478], [4.811, 1.482, 11.802], [7.717, 8.217, 6.153], [4.499, 5.754, 9.361], [3.365, 7.484, 7.682], [2.111, 4.739, 6.202], [5.816, 8.172, 16.05], [8.258, 4.146, 8.664], [6.875, 0.624, 7.213], [3.033, 4.495, 7.498], [9.944, 7.774, 7.767], [2.225, 7.542, 13.567], [9.015, 4.476, 10.08], [5.924, 9.937, 6.665], [8.842, 2.826, 7.912], [8.987, 9.983, 16.13], [4.935, 7.755, 5.602], [0.576, 4.932, 6.701], [10.242, 9.147, 5.572], [8.47, 7.09, 10.099], [9.252, 0.412, 9.277], [5.709, 2.702, 9.262], [5.98, 1.523, 8.206], [4.752, 9.41, 16.258], [6.272, 4.452, 13.962], [3.395, 2.77, 14.599], [0.295, 6.82, 10.037], [1.67, 0.915, 8.429], [10.326, 1.927, 5.942], [8.086, 10.448, 8.058], [2.249, 4.853, 10.15], [4.99, 6.842, 15.735], [0.505, 9.138, 18.749], [6.71, 0.798, 15.531], [1.914, 4.431, 23.571], [9.119, 10.14, 18.292], [8.919, 5.876, 22.041], [2.032, 0.971, 15.967], [8.655, 8.478, 19.275], [10.455, 7.401, 19.494], [9.006, 3.384, 19.636], [1.971, 0.928, 19.709], [7.162, 2.04, 21.565], [10.765, 2.307, 19.414], [1.908, 1.987, 23.508], [5.505, 8.586, 19.8], [3.663, 3.283, 23.147], [1.897, 6.415, 19.863], [7.164, 3.29, 23.152], [1.948, 3.542, 19.75], [5.417, 9.682, 23.568], [3.686, 2.33, 19.308], [10.661, 7.283, 21.55], [3.824, 7.345, 19.526], [9.045, 0.86, 19.901], [6.057, 3.883, 15.463], [5.327, 9.979, 18.363], [1.993, 10.332, 17.802], [7.167, 10.01, 21.754], [8.92, 9.688, 23.565], [7.184, 2.153, 19.377], [3.667, 4.754, 21.756], [7.23, 5.765, 17.891], [7.057, 7.185, 19.348], [10.664, 10.009, 21.744], [5.486, 3.307, 19.125], [3.662, 2.033, 21.56], [3.281, 3.532, 17.587], [5.417, 0.624, 22.045], [10.667, 8.537, 23.134], [1.915, 0.621, 22.033], [10.656, 2.037, 21.554], [10.223, 2.03, 14.99], [3.903, 0.916, 17.779], [8.848, 6.057, 19.904], [8.915, 1.995, 23.517], [5.417, 5.872, 22.044], [8.442, 0.096, 13.702], [3.668, 8.535, 23.138], [7.177, 7.288, 21.559], [3.671, 7.281, 21.555], [3.669, 10.006, 21.747], [5.411, 4.434, 23.576], [10.574, 6.134, 17.989], [0.83, 9.839, 13.456], [1.917, 7.24, 23.503], [5.352, 0.894, 19.927], [1.889, 4.993, 18.201], [8.972, 4.722, 18.055], [8.927, 7.244, 23.516], [7.166, 4.761, 21.762], [7.186, 0.425, 18.21], [8.915, 0.628, 22.039], [1.916, 5.868, 22.037], [0.34, 0.097, 15.193], [5.41, 1.99, 23.521], [3.333, 8.963, 18.487], [5.422, 7.241, 23.514], [8.916, 4.438, 23.572], [10.666, 4.755, 21.751], [5.383, 6.04, 19.882], [7.172, 8.538, 23.144], [10.662, 3.284, 23.143], [1.918, 9.682, 23.558], [8.105, 2.628, 15.622], [7.736, 1.59, 12.332], [6.973, 8.65, 14.975], [1.777, 6.128, 11.81], [8.892, 5.635, 14.118], [4.362, 0.813, 15.126], [1.506, 3.176, 15.733], [10.616, 0.947, 17.773], [3.572, 6.217, 17.868], [10.864, 3.567, 17.733], [1.407, 9.044, 16.222], [1.838, 5.35, 16.084], [9.076, 4.629, 15.907], [3.466, 9.947, 13.762], [2.767, 7.258, 15.8], [7.662, 3.078, 17.617], [3.501, 2.393, 11.997], [2.238, 4.526, 13.082], [9.763, 9.434, 9.799], [5.31, 4.736, 17.396]]}, "notes_on_the_results": {"known_limit": "Where our DFT code holds a lanthanide's 4f shell in the core, it uses pslibrary's PAW files with an added f projector. That projector was set by agreement with VASP, so a repeat in VASP isn't wholly independent. "}, "run_times": ["melt and quench of 2 cells with the learned potential PET-MAD, 64 runs (164 atoms): 2,412 to 5,199 s each on 4 vCPUs (AMD EPYC, Intel Xeon).", "r²SCAN relaxation in our DFT code, 128 runs (164 atoms): 117 to 1,041 s each on 16 vCPUs (AMD EPYC, Intel Xeon).", "HSE06 single point in our DFT code, 4 runs (164 atoms): 493 to 879 s each on 16 vCPUs (AMD EPYC, Intel Xeon)."]}